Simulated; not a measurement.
{"formula": "C3H6N4O3", "space_group": "C2/c", "property": "orbital make-up of the electronic states", "method": {"name": "r²SCAN+rVV10, with Löwdin's projections of the states", "program": "our DFT code", "known_error": "In our tests on 61 crystals, our DFT code and VASP agreed within 0.05 eV on a centre and 1 point on a share nine times in ten, but another choice of orbitals often changes a share by 10 to 60% of itself, and typically moves a centre by 0.1 eV, or by 0.3 for an early metal's d and 0.7 for a metal's p."}, "notes": ["Our DFT code projects the states on free atoms' orbitals, made orthogonal by Löwdin's method, and our own script averages over energy, so counts and shares are approximate.", "A shell's centre is the mean energy of the middle 80% of its filled states, over all its element's atoms, and its marks are the means around their 10% and 90% points. Its count includes its share of the bonds, so a formally empty shell has one too.", "Energies are from the valence-band top, and states are counted down to −12 eV. A shell may have gaps between its marks, so its centre is a mean and needn't be a level. Weight in a distant band can pull a mark far out, and the centre too.", "The shares of the highest filled and the lowest empty state are means over any states that are degenerate with them. Those within 0.3 eV can differ, since a flatter band nearby can outweigh that state.", "The rest of the states lies in shells that aren't named, such as most elements' outer s, or in no orbital, as between the atoms.", "The remaining notes are on the crystal's structure and ground state.", "In a crystal of molecules, the gap in r²SCAN+rVV10 was typically 35 to 45% narrower than by G₀W₀ in our tests."], "caution": "Some of these results are doubtful; see the notes after them.", "values": {"filled_shells": {"C 2p": {"electrons_per_atom": 1.7, "centre_eV": -6.15, "lower_mark_eV": -10.1, "upper_mark_eV": -3.9}, "H 1s": {"electrons_per_atom": 0.5, "centre_eV": -7.42, "lower_mark_eV": -9.5, "upper_mark_eV": -4.7}, "O 2p": {"electrons_per_atom": 4.7, "centre_eV": -2.57, "lower_mark_eV": -6.4, "upper_mark_eV": -0.4}, "N 2p": {"electrons_per_atom": 4.1, "centre_eV": -5.09, "lower_mark_eV": -9.9, "upper_mark_eV": -0.5}}, "shares_within_0.3_eV_of_the_valence_band_top_percent": {"N 2p": 56, "O 2p": 42, "the rest": 1}, "shares_within_0.3_eV_of_the_conduction_band_bottom_percent": {"C 2p": 54, "O 2p": 26, "N 2p": 13, "H 1s": 1, "the rest": 5}, "shares_of_the_highest_filled_state_percent": {"N 2p": 64, "O 2p": 34, "the rest": 1}, "shares_of_the_lowest_empty_state_percent": {"C 2p": 54, "O 2p": 26, "N 2p": 14, "the rest": 6}}, "structure": {"cell": {"a": 7.021, "b": 7.061, "c": 20.921, "beta": 92.83}, "sites": [["C", "8f", 0.0068, 0.2005, 0.1256], ["C", "8f", 0.0907, 0.0877, 0.9373], ["C", "8f", 0.168, 0.4141, 0.2054], ["H", "8f", 0.0256, 0.4289, 0.6354], ["H", "8f", 0.1442, 0.057, 0.6216], ["H", "8f", 0.1356, 0.3041, 0.7005], ["H", "8f", 0.1799, 0.4197, 0.0015], ["H", "8f", 0.1889, 0.1267, 0.2018], ["H", "8f", 0.2707, 0.1341, 0.4574], ["O", "8f", 0.0498, 0.2573, 0.9448], ["O", "8f", 0.1068, 0.3137, 0.3992], ["O", "8f", 0.2334, 0.0869, 0.7432], ["N", "8f", 0.0241, 0.0145, 0.1069], ["N", "8f", 0.1, 0.4285, 0.6782], ["N", "8f", 0.1327, 0.2408, 0.1763], ["N", "8f", 0.2351, 0.0008, 0.9679]], "relaxed_in": "r²SCAN+rVV10", "starting_structure": "a measured one from the Crystallography Open Database"}, "ground_state": {"method": "r²SCAN+rVV10", "program": "our DFT code", "energy_above_hull_meV_per_atom": 5, "magnetic_order": "none"}, "notes_on_the_results": {"notes": ["What a shell has below the lowest energy that is counted, as in the 2s bands of N, O and F, is left out, so its count can be short. That limit may run through a band here, so the marks and centres of C 2p may depend on it.", "The remaining notes are on the crystal's structure and ground state.", "Its volume ends 7% smaller than in the measured structure from which it began. The calculation leaves out thermal and zero-point expansion."]}, "run_times": {"this_property": ["Our DFT code, r²SCAN+rVV10 single point with density of states (64 atoms, 75 k-points, 363-point k-mesh for the density of states): 57 s on 16 vCPUs (AMD EPYC)."]}}